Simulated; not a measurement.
{"formula": "HfSnSe3", "space_group": "P2_1/m", "property": "spin–orbit splittings at the band edges", "method": {"name": "r²SCAN with spin–orbit coupling", "program": "dft", "known_error": "In our tests on 11 semiconductors with no atom heavier than tellurium, r²SCAN's split-off energies were typically 5% under the measured ones (in Carrier and Wei, arXiv:cond-mat/0403409), while its gaps are usually too narrow, and its spin splittings have had only one test against measurement (Sakano et al., arXiv:1205.3005)."}, "notes": ["The bands, and so the gap, were made self-consistent with spin–orbit coupling, with no atom moved.", "The crystal has an inversion, which with time reversal keeps every level twofold, so no band's spins are split.", "Coordinates of k are in the reciprocal axes of the conventional cell."], "caution": "The crystal's structure or ground state is in some doubt; see the notes after the results.", "values": {"r²SCAN_gap_without_the_coupling_eV": 0.16, "r²SCAN_gap_with_the_coupling_eV": 0.16, "valence_top_at": "near k = (0.5, 0.04, 0)", "conduction_bottom_at": "near k = (0.17, 0, −0.08)", "valence_spin_splitting_meV": 0, "valence_spin_splitting_coefficient_α_eV_Å": 0, "conduction_spin_splitting_meV": 0, "conduction_spin_splitting_coefficient_α_eV_Å": 0}, "structure": {"cell": {"a": 7.398, "b": 3.824, "c": 9.493, "beta": 92.27}, "sites": [["Hf", "2e", 0.0688, 0.25, 0.1846], ["Sn", "2e", 0.4495, 0.25, 0.8005], ["Se", "2e", 0.0857, 0.25, 0.6723], ["Se", "2e", 0.3713, 0.25, 0.3446], ["Se", "2e", 0.7909, 0.25, 0.9845]], "relaxed_in": "r²SCAN+rVV10", "starting_structure": "a calculated one from the Alexandria database"}, "ground_state": {"method": "r²SCAN+rVV10", "program": "dft", "energy_above_hull_meV_per_atom": 81, "magnetic_order": "none"}, "notes_on_the_results": {"notes": ["Without the coupling, neither edge is a threefold level that lies clear of the other bands, so no split-off energy is given.", "The remaining notes are on the crystal's structure and ground state.", "Another structure of this formula, one built by analogy with a form of HfSnS₃, in space group Pnma, lies 80 meV per atom below the crystal.", "In r²SCAN+rVV10, a gap as narrow as this crystal's is often half the real one, or less."]}, "run_times": {"this_property": ["r²SCAN single point, 2 runs (10 atoms): 13 s (36 k-points) and 34 s (140 k-points) on 4 vCPUs (Intel Xeon).", "r²SCAN single point with band energies (10 atoms, 96 k-points, bands at 153 k-points): 17 s on 16 vCPUs (Intel Xeon).", "r²SCAN single point with band energies, 3 runs (10 atoms, 96 k-points): from 28 s (bands at 40 k-points) to 30 s (bands at 22 k-points) on 4 vCPUs (Intel Xeon), summing to 88 s.", "r²SCAN+SOC single point with band energies (10 atoms, 60 k-points, with a search for the band edges over many further k-points): 32 s on 16 vCPUs (Intel Xeon).", "Together these used 22 vCPU-minutes."]}}